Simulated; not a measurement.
{"formula": "Mg2Pd5In", "space_group": "Pbam", "property": "Bader charges", "method": {"name": "r²SCAN, with Bader's analysis of the density", "program": "our DFT code", "known_error": "In our tests on over 100 crystals, our DFT code's and VASP's mean charges of an element differed by 0.01 e in the median, and by about 0.3 e at most, in perchlorates, where our DFT code's match a calculation with all the electrons."}, "notes": ["Sites are numbered by element in the order of the structure's list, and are given only where an element's atoms differ by 0.05 e or more.", "A Bader charge is not an oxidation state: in a salt it's usually smaller, and in an alloy it also counts how the atoms share the space.", "Our own script averages the atoms' charges, and gives any maximum of the density on a bond between two like atoms of a non-metal or metalloid to those atoms.", "Electrons between the atoms, as in an electride, count as an atom's unless the density has a maximum there."], "values": {"mean_charges_e": {"Mg": 1.61, "Pd": -0.75, "In": 0.52}, "charges_of_unlike_sites_e": {"Pd1": -0.77, "Pd2": -0.79, "Pd3": -0.69}, "mean_basin_volumes_Å3": {"Mg": 5.5, "Pd": 19.8, "In": 16.2}}, "structure": {"cell": {"a": 5.547, "b": 10.949, "c": 4.164}, "sites": [["Mg", "4g", 0.1846, 0.1394, 0], ["Pd", "2b", 0, 0, 0.5], ["Pd", "4g", 0.2039, 0.3846, 0], ["Pd", "4h", 0.0655, 0.7464, 0.5], ["In", "2d", 0, 0.5, 0.5]], "relaxed_in": "r²SCAN", "starting_structure": "a calculated one from the Alexandria database"}, "ground_state": {"method": "r²SCAN", "program": "our DFT code", "energy_above_hull_meV_per_atom": 0, "magnetic_order": "none"}, "run_times": {"this_property": ["Our DFT code, r²SCAN single point with Bader charges (16 atoms, 378 k-points): 19 s on 16 vCPUs (AMD EPYC)."]}}